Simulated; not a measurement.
{"step": "Ta(NH)I* → TaI* + NH*", "face": "ε-TaN(10-11)", "about": "Part of a network of reactions for the thermal atomic layer deposition of TaN on itself. The slab was cut from the crystal at rev-vdW-DF2's lattice (a = 5.210, c = 2.913 Å), and is 9.2 Å thick, with its lowest 58% of atoms held and N outermost. In rev-vdW-DF2 it had the lowest surface energy of 12 endings with the film's own formula, of 4 low-index faces that aren't polar, each in its smallest cell. In rev-vdW-DF2's tests of this slab with Cl, CO and an adatom, a finer k-mesh than the energies' moved an energy of adsorption by up to 0.02 eV (0.7%), a wider cell (where the site was the same) by 0.006 eV (0.3%), and more held layers by 0.03 eV (1.1%), where the percentages are of those energies' mean size. Vibrations are taken on a rigid slab, so by the reduced mass the stretch of a bond to one of its N, other than H's, can be a quarter or more too low. The film is taken to be this form of the crystal, though it may grow in another, or be amorphous.", "method": "Plane-wave PAW DFT in our DFT code. rev-vdW-DF2 made the structures and vibrations, from starts that learned potentials proposed, and r²SCAN+rVV10, optB88-vdW and RPBE are single points on those structures. optB88-vdW is close kin to rev-vdW-DF2, so their agreement shows little, and RPBE has no dispersion, so it binds large fragments too weakly. A star marks what is adsorbed. Each fragment is alone in its cell on a clean face, where a film that grows is crowded and rough. Energies are electronic, with no zero-point energy unless they say so. The slab is Ta48N48, with its lowest 56 atoms held, in a cell of 1.12 nm² by 25 Å, with a dipole correction. Its k-mesh is 2×2 shifted for structures and 3×3 shifted for energies, which are extrapolated from a Gaussian smearing of 0.2 eV. Each energy had a search for lower electronic states. rev-vdW-DF2's also tested for a magnet, and the other methods have spin only where it found one. Wavenumbers are with the slab held still, so by the reduced mass the stretch of a bond to one of its atoms is too low, by up to about half where that atom is much the lighter. Reactants and products are each at their lowest found, and apart, from runs that aren't among those timed here. Atoms count as bonded within 1.22 times the sum of their covalent radii plus 0.1 Å, and hollows of different stacking aren't told apart.", "search": "The learned potential PET-MAD began 18 scans and 40 guesses with the bonds half made, and refined the lowest, which it also tried at 24 other places. Another learned potential climbed from 32 copies of the lowest tops. DFT tried 2 of the lowest paths, and a lower one may exist. Moves between sites and conformers are taken to be faster than the step. One calculator jumped between all these structures, which is the likely cause of any warning on its trajectory's energy.", "known_errors": ["Against 15 barriers of small molecules on Ru, Rh, Ir and NiAl, derived from measurements (three are those of functionals that match molecular beams, one of them RPBE), the mean absolute error was 0.41 eV (46% of the mean size) in rev-vdW-DF2, 0.50 (55%) in r²SCAN+rVV10, 0.35 (39%) in optB88-vdW and 0.16 (18%) in RPBE. On average rev-vdW-DF2 put the 7 from the gas 0.56 eV (77%) too low, the 5 splittings on the surface 0.29 eV (31%) too low and the 3 recombinations 0.28 eV (22%) too high. In rev-vdW-DF2, 29 differences between them of over 0.2 eV (0.87 on average) were 58% off, and 86% had the right sign. So rev-vdW-DF2 missed our pass mark (0.2 eV and 25%, with differences under 50% off and 85% right in sign). RPBE met it. Trends between faces are barely tested. No measured case had a halogen, a precursor or a large ligand, or was on Mo or a silicide.", "In all 26 whole reactions that were checked against tabulated enthalpies (of metal halides, carbonyls and RuO₄), all four methods put the way from the gaseous precursor to the film too far uphill, by a mean 1.6 to 1.9 eV a molecule (47% to 57% of the mean size). Their spread doesn't show this error, and how it's shared among the steps is unknown.", "A random 162 steps were searched again on PET-MAD alone, about three times as hard and from another seed. In rev-vdW-DF2 its top was over 0.1 eV lower (about 14% of a typical barrier) in 24, and that much higher in 11. Only 10 of the lower ones were converged saddles that lead to the products, and those were at most 0.5 eV lower.", "As a test of the program alone, VASP made r²SCAN+rVV10 single points on the same structures for 1099 steps of smaller fragments without spin. Its barriers differed from our DFT code's by a mean 0.004 eV (0.6% of their mean size), and by at most 0.03."], "outcome": "The top is a saddle that was converged on DFT's forces, with a negative curvature along its mode. DFT relaxations from its two sides gave the structures before and after it. Those could stop at 0.05 eV/Å, so either may be a shelf and no true minimum.", "top_above_the_reactants_eV": {"rev-vdW-DF2": 0.8, "r²SCAN+rVV10": 0.91, "optB88-vdW": 0.82, "RPBE": 0.95, "range": "0.15 eV, 17% of their mean size (0.11 eV without RPBE)"}, "reaction_energy_eV": {"rev-vdW-DF2": 0.31, "r²SCAN+rVV10": 0.39, "optB88-vdW": 0.33, "RPBE": 0.39, "range": "0.08 eV, 23% of their mean size (0.08 eV without RPBE)", "signs": "agree"}, "rates": {"about": "By transition-state theory, at kT/h over the highest in free energy of the top and the two sides, with no tunnelling, diffusion or count of equivalent paths. Where two fragments meet, a constant is per site, and is to be multiplied by both coverages. The adsorbate's atoms vibrate harmonically on a rigid slab, with imaginary modes and those under 50 cm⁻¹ raised to that, which understates the entropy of what is loosely bound.", "°C": [200, 300, 400], "forward": {"rev-vdW-DF2_zero_point_change_to_the_top_eV": -0.02, "rev-vdW-DF2_prefactor_over_the_top_at_300_°C_per_s": "2.9e+12", "log10_rate_constant_per_s": {"rev-vdW-DF2": [4.1, 5.6, 6.6], "r²SCAN+rVV10": [3.0, 4.6, 5.8], "optB88-vdW": [4.0, 5.5, 6.5], "RPBE": [2.6, 4.3, 5.6], "range": [1.5, 1.3, 1.0], "range_without_RPBE": [1.1, 1.0, 0.8]}}, "backward": {"rev-vdW-DF2_zero_point_change_to_the_top_eV": -0.01, "rev-vdW-DF2_prefactor_over_the_top_at_300_°C_per_s": "1.6e+12", "log10_rate_constant_per_s": {"rev-vdW-DF2": [7.1, 8.0, 8.6], "r²SCAN+rVV10": [6.8, 7.7, 8.4], "optB88-vdW": [7.1, 8.0, 8.6], "RPBE": [6.4, 7.4, 8.1], "range": [0.7, 0.6, 0.5], "range_without_RPBE": [0.3, 0.3, 0.2]}}}, "in_rev-vdW-DF2": {"apart": {"Ta(NH)I*": "Ta to 1 N and 4 Ta; N to 2 Ta", "TaI*": "Ta to 2 N and 4 Ta", "NH*": "N to 3 Ta"}, "along_the_path": {"before": {"eV_against_the_top_on_the_structures_mesh": -0.49, "parting_Ta1–N3_Å": 2.16, "bonded": "Ta to 2 N and 4 Ta; N to 2 Ta"}, "top": {"eV_against_the_top_on_the_structures_mesh": 0.0, "parting_Ta1–N3_Å": 3.21, "bonded": "Ta to 2 N and 4 Ta; N to 3 Ta"}, "after": {"eV_against_the_top_on_the_structures_mesh": -0.07, "parting_Ta1–N3_Å": 3.74, "bonded": "Ta to 2 N and 4 Ta; N to 3 Ta"}}, "at_the_top": {"bonds_to_the_slab_Å": {"Ta1–N(s)": [2.0, 2.03], "Ta1–Ta(s)": [2.83, 2.92, 2.96, 3.56], "N3–Ta(s)": [2.03, 2.19, 2.73]}, "own_bonds_Å": {"Ta1–I2": 2.67, "N3–H4": 1.03}, "bader_charge_e": -0.35, "bader_charges_e": {"Ta1": 1.22, "I2": -0.52, "N3": -1.4, "H4": 0.35}, "work_function_eV": {"clean": 4.28, "with_it": 4.56}, "d_band_centre_of_the_bonded_atoms_when_clean_eV": 0.92, "largest_move_of_a_slab_atom_Å": 0.18, "wavenumbers_cm-1": "13 19 101 113 119 154 223 387 570 670 776 3329", "structure_Å": "Ta1 0.00 0.00 0.99; I2 0.36 0.44 3.60; N3 -2.93 1.22 0.48; H4 -2.70 1.06 1.47; Ta(s) -1.87 0.35 -1.23; Ta(s) 0.15 3.03 -0.88; Ta(s) 0.23 -2.30 -0.86; N(s) 0.20 0.96 -0.79; Ta(s) 2.39 0.29 -0.50; N(s) -1.32 -1.26 0.18; Ta(s) -5.17 0.34 -0.81; Ta(s) -3.09 2.99 -0.51"}}, "doubts": ["Some of these results are doubtful; see the notes after them."], "notes_on_the_results": {"doubts": ["On a rigid slab the saddle has no imaginary mode, so its lowest one is left out of the rates."]}, "run_times": ["a search for a fragment's poses with the learned potential PET-MAD (100 atoms): 606 s on 16 vCPUs (AMD EPYC).", "a search for a step's saddles with the learned potential PET-MAD (100 atoms): 431 s on 16 vCPUs (AMD EPYC).", "rev-vdW-DF2 search for a saddle and its ends in our DFT code, with the learned potential PET-MAD choosing the steps (100 atoms): 1,190 s on 16 vCPUs (AMD EPYC).", "rev-vdW-DF2 relaxation of a slab in our DFT code (96 atoms): 72 s on 16 vCPUs (AMD EPYC).", "rev-vdW-DF2 single point on a slab in our DFT code, with a search for lower electronic states, 3 runs (96 to 100 atoms): 51 to 1,122 s each on 16 vCPUs (Intel Xeon).", "r²SCAN+rVV10 single point on a slab in our DFT code, with a search for lower electronic states, 2 runs (96 to 100 atoms): 276 to 514 s each on 16 vCPUs (AMD EPYC, Intel Xeon).", "optB88-vdW single point on a slab in our DFT code, with a search for lower electronic states, 2 runs (96 to 100 atoms): 78 to 99 s each on 16 vCPUs (AMD EPYC, Intel Xeon).", "RPBE single point on a slab in our DFT code, with a search for lower electronic states, 2 runs (96 to 100 atoms): 153 to 358 s each on 16 vCPUs (Intel Xeon).", "searches for saddles and their ends with a learned potential, and not DFT (100 atoms): 21 s on one shared H100.", "rev-vdW-DF2 force constants of an adsorbate by finite differences in our DFT code (100 atoms): 1,334 s on 16 vCPUs (Intel Xeon)."]}